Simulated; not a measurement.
{"step": "Al(N(CH3)2)I* → AlI* + N(CH3)2*", "face": "D0₂₃-ZrAl₃(110)", "about": "Part of a network of reactions for the thermal atomic layer deposition of ZrAl3 on itself. The slab was cut from the crystal at rev-vdW-DF2's lattice (a = 4.007, c = 17.296 Å), and is 8.6 Å thick, with its lowest 57% of atoms held and Al outermost. In rev-vdW-DF2 it had the lowest surface energy of 26 endings of 5 low-index faces that aren't polar, each in its smallest cell, at chemical potentials midway between those of the film's equilibria with its two neighbouring solids. In rev-vdW-DF2's tests of this slab with Cl, CO and an adatom, a finer k-mesh than the energies' moved an energy of adsorption by up to 0.03 eV (1.9%), a wider cell (where the site was the same) by 0.01 eV (0.7%), and more held layers by 0.05 eV (3.6%), where the percentages are of those energies' mean size. The film is taken to be this form of the crystal, though it may grow in another, or be amorphous.", "method": "Plane-wave PAW DFT in our DFT code. rev-vdW-DF2 made the structures and vibrations, from starts that learned potentials proposed, and r²SCAN+rVV10, optB88-vdW and RPBE are single points on those structures. optB88-vdW is close kin to rev-vdW-DF2, so their agreement shows little, and RPBE has no dispersion, so it binds large fragments too weakly. A star marks what is adsorbed. Each fragment is alone in its cell on a clean face, where a film that grows is crowded and rough. Energies are electronic, with no zero-point energy unless they say so. The slab is Al66Zr18, with its lowest 48 atoms held, in a cell of 1.47 nm² by 25 Å, with a dipole correction. Its k-mesh is 2×2 shifted for structures and 3×3 shifted for energies, which are extrapolated from a Gaussian smearing of 0.2 eV. Each energy had a search for lower electronic states. rev-vdW-DF2's also tested for a magnet, and the other methods have spin only where it found one. Wavenumbers are with the slab held still, so by the reduced mass the stretch of a bond to one of its atoms is too low, by up to about half where that atom is much the lighter. Reactants and products are each at their lowest found, and apart, from runs that aren't among those timed here. Atoms count as bonded within 1.22 times the sum of their covalent radii plus 0.1 Å, and hollows of different stacking aren't told apart.", "search": "The learned potential PET-MAD began 18 scans and 40 guesses with the bonds half made, and refined the lowest, which it also tried at 24 other places. Another learned potential climbed from 32 copies of the lowest tops. DFT tried 2 of the lowest paths, and a lower one may exist. Moves between sites and conformers are taken to be faster than the step. One calculator jumped between all these structures, which is the likely cause of any warning on its trajectory's energy.", "known_errors": ["Against 15 barriers of small molecules on Ru, Rh, Ir and NiAl, derived from measurements (three are those of functionals that match molecular beams, one of them RPBE), the mean absolute error was 0.41 eV (46% of the mean size) in rev-vdW-DF2, 0.50 (55%) in r²SCAN+rVV10, 0.35 (39%) in optB88-vdW and 0.16 (18%) in RPBE. On average rev-vdW-DF2 put the 7 from the gas 0.56 eV (77%) too low, the 5 splittings on the surface 0.29 eV (31%) too low and the 3 recombinations 0.28 eV (22%) too high. In rev-vdW-DF2, 29 differences between them of over 0.2 eV (0.87 on average) were 58% off, and 86% had the right sign. So rev-vdW-DF2 missed our pass mark (0.2 eV and 25%, with differences under 50% off and 85% right in sign). RPBE met it. Trends between faces are barely tested. No measured case had a halogen, a precursor or a large ligand, or was on Mo or a silicide.", "In all 26 whole reactions that were checked against tabulated enthalpies (of metal halides, carbonyls and RuO₄), all four methods put the way from the gaseous precursor to the film too far uphill, by a mean 1.6 to 1.9 eV a molecule (47% to 57% of the mean size). Their spread doesn't show this error, and how it's shared among the steps is unknown.", "A random 162 steps were searched again on PET-MAD alone, about three times as hard and from another seed. In rev-vdW-DF2 its top was over 0.1 eV lower (about 14% of a typical barrier) in 24, and that much higher in 11. Only 10 of the lower ones were converged saddles that lead to the products, and those were at most 0.5 eV lower.", "As a test of the program alone, VASP made r²SCAN+rVV10 single points on the same structures for 1099 steps of smaller fragments without spin. Its barriers differed from our DFT code's by a mean 0.004 eV (0.6% of their mean size), and by at most 0.03."], "outcome": "The top is a saddle that was converged on DFT's forces, with a negative curvature along its mode. DFT relaxations from its two sides gave the structures before and after it. Those could stop at 0.05 eV/Å, so either may be a shelf and no true minimum.", "top_above_the_reactants_eV": {"rev-vdW-DF2": 0.93, "r²SCAN+rVV10": 1.01, "optB88-vdW": 0.93, "RPBE": 0.8, "range": "0.21 eV, 23% of their mean size (0.08 eV without RPBE)"}, "reaction_energy_eV": {"rev-vdW-DF2": 0.17, "r²SCAN+rVV10": 0.11, "optB88-vdW": 0.19, "RPBE": 0.06, "range": "0.13 eV, 98% of their mean size (0.08 eV without RPBE)", "signs": "agree"}, "rates": {"about": "By transition-state theory, at kT/h over the highest in free energy of the top and the two sides, with no tunnelling, diffusion or count of equivalent paths. Where two fragments meet, a constant is per site, and is to be multiplied by both coverages. The adsorbate's atoms vibrate harmonically on a rigid slab, with imaginary modes and those under 50 cm⁻¹ raised to that, which understates the entropy of what is loosely bound.", "°C": [200, 300, 400], "forward": {"rev-vdW-DF2_zero_point_change_to_the_top_eV": -0.04, "rev-vdW-DF2_prefactor_over_the_top_at_300_°C_per_s": "2.0e+13", "log10_rate_constant_per_s": {"rev-vdW-DF2": [3.8, 5.5, 6.7], "r²SCAN+rVV10": [3.0, 4.8, 6.1], "optB88-vdW": [3.8, 5.5, 6.7], "RPBE": [5.2, 6.6, 7.7], "range": [2.2, 1.8, 1.6], "range_without_RPBE": [0.8, 0.7, 0.6]}}, "backward": {"rev-vdW-DF2_zero_point_change_to_the_top_eV": -0.04, "rev-vdW-DF2_prefactor_over_the_top_at_300_°C_per_s": "1.7e+13", "log10_rate_constant_per_s": {"rev-vdW-DF2": [5.4, 6.8, 7.8], "r²SCAN+rVV10": [4.0, 5.6, 6.8], "optB88-vdW": [5.8, 7.1, 8.0], "RPBE": [5.7, 7.0, 8.0], "range": [1.8, 1.5, 1.2], "range_without_RPBE": [1.8, 1.5, 1.2]}}}, "in_rev-vdW-DF2": {"apart": {"Al(N(CH3)2)I*": "Al to 4 Al and 1 Zr; N to 1 Al", "AlI*": "Al to 5 Al", "N(CH3)2*": "N to 2 Al"}, "along_the_path": {"before": {"eV_against_the_top_on_the_structures_mesh": -0.84, "parting_Al1–N6_Å": 1.96, "bonded": "Al to 4 Al and 1 Zr; N to 1 Al"}, "top": {"eV_against_the_top_on_the_structures_mesh": 0.0, "parting_Al1–N6_Å": 3.13, "bonded": "Al to 3 Al and 1 Zr; N to 1 Al"}, "after": {"eV_against_the_top_on_the_structures_mesh": -0.78, "parting_Al1–N6_Å": 4.11, "bonded": "Al to 3 Al and 1 Zr; N to 2 Al"}}, "at_the_top": {"bonds_to_the_slab_Å": {"Al1–Zr(s)": [2.67], "Al1–Al(s)": [2.78, 2.88, 2.95], "N6–Al(s)": [1.86]}, "own_bonds_Å": {"C2–N6": 1.46, "N6–C7": 1.46, "Al1–I11": 2.51}, "bader_charge_e": -0.99, "bader_charges_e": {"Al1": 0.47, "C2": 0.33, "N6": -1.38, "C7": 0.32, "I11": -0.7}, "work_function_eV": {"clean": 4.21, "with_it": 4.24}, "d_band_centre_of_the_bonded_atoms_when_clean_eV": 1.24, "largest_move_of_a_slab_atom_Å": 0.19, "wavenumbers_cm-1": "123i 18 22 63 78 104 116 133 160 222 232 266 279 402 489 936 1038 1067 1111 1135 1227 1387 1408 1410 1425 1441 1460 2850 2865 2894 2903 2962 2986", "structure_Å": "Al1 0.00 0.00 1.16; C2 3.67 -0.72 2.86; H3 3.03 -0.91 3.74; H4 4.63 -0.32 3.23; H5 3.87 -1.68 2.36; N6 3.02 0.21 1.94; C7 2.77 1.49 2.58; H8 3.71 1.98 2.91; H9 2.14 1.37 3.48; H10 2.25 2.18 1.89; I11 -0.80 -0.06 3.54; Zr(s) 0.31 0.22 -1.48; Al(s) 2.76 -0.29 0.17; Al(s) 0.85 -2.39 0.03; Al(s) -2.35 0.78 -0.32"}}, "run_times": ["a search for a fragment's poses with the learned potential PET-MAD (95 atoms): 699 s on 16 vCPUs (Intel Xeon).", "a search for a step's saddles with the learned potential PET-MAD (95 atoms): 1,828 s on 16 vCPUs (Intel Xeon).", "rev-vdW-DF2 search for a saddle and its ends in our DFT code, with the learned potential PET-MAD choosing the steps (95 atoms): 1,556 s on 16 vCPUs (Intel Xeon).", "rev-vdW-DF2 relaxation of a slab in our DFT code (84 atoms): 34 s on 16 vCPUs (Intel Xeon).", "rev-vdW-DF2 single point on a slab in our DFT code, with a search for lower electronic states, 3 runs (84 to 95 atoms): 63 to 489 s each on 16 vCPUs (AMD EPYC, Intel Xeon).", "r²SCAN+rVV10 single point on a slab in our DFT code, with a search for lower electronic states, 2 runs (84 to 95 atoms): 99 to 187 s each on 16 vCPUs (AMD EPYC).", "optB88-vdW single point on a slab in our DFT code, with a search for lower electronic states, 2 runs (84 to 95 atoms): 56 to 144 s each on 16 vCPUs (AMD EPYC, Intel Xeon).", "RPBE single point on a slab in our DFT code, with a search for lower electronic states, 2 runs (84 to 95 atoms): 31 to 47 s each on 16 vCPUs (AMD EPYC).", "searches for saddles and their ends with a learned potential, and not DFT (95 atoms): 41 s on one shared H100.", "rev-vdW-DF2 force constants of an adsorbate by finite differences in our DFT code, 2 runs (95 atoms): 434 to 650 s each on 16 vCPUs (AMD EPYC, Intel Xeon)."]}